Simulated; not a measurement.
{"formula": "La2NiPt3In2", "space_group": "P3m1", "property": "optical response and colour of a metal", "method": {"name": "r²SCAN", "program": "dft", "known_error": "In our tests on 21 metals, its reflectance near 633 nm missed the measured one by 4 percentage points in the median, but by 19 to 28 in copper, TiN and AuAl₂, and in an earlier test by 38 in VN."}, "notes": ["The spectrum is that of independent particles, without local fields or spin–orbit coupling. The free electrons' damping isn't calculated, but taken as 0.1 eV. The transitions between bands are smeared by 0.1 eV, and their lifetimes, which would smooth peaks and dips, are left out.", "A reflectance is a flat surface's at normal incidence, and the colour is that of its mirror reflection in daylight. They and ε are means over polarisations. The film is free-standing and has that mean ε, and the sunlight is AM1.5G. The sphere is far smaller than the wavelength, and a value for a range is a mean over photon energy.", "r²SCAN misplaces the f levels of La, so the transitions from or to them are unreliable.", "The lowest plasmon is taken as the first energy at which ε₁ rises through zero with an ε₂ under 2, or under 5 if that zero is sharp. The strongest peak of energy loss can lie far higher. Over 8 eV ε₁ often grazes zero, so the plasmon can be many eV wide, and another zero could have counted. Its energy hasn't been tested against measurement."], "values": {"unscreened_plasma_energy_of_free_electrons_eV": 4.43, "least_unscreened_plasma_energy_over_polarisations_eV": 3.22, "polarisation_of_plasmon_and_onset": "across c", "lowest_plasmon_eV": 12.16, "interband_onset_eV": null, "reflectance_percent": {"450 nm": 43, "550 nm": 47, "633 nm": 50, "650 nm": 52}, "permittivity_at_633_nm": {"ε1": -2.0, "ε2": 12}, "interband_ε2": {"0.5 eV": 91, "0.75 eV": 43, "1 eV": 24, "1.25 eV": 18, "1.5 eV": 15, "2 eV": 12, "3 eV": 9.5, "5 eV": 8.0}, "plasmonic_quality_−ε1/ε2_at_633_nm": 0.16, "colour_CIELAB": {"L*": 75, "a*": -1, "b*": 4, "C*": 4}, "sunlight_absorbed_by_an_opaque_piece_percent": 41, "daylight_through_a_10_nm_film_percent": 34, "width_of_hyperbolic_range_eV": 0.0, "absorption_of_a_small_sphere_in_water_um2_per_um3": {"400 to 700 nm": 22, "700 to 1350 nm": 6.4}, "mean_interband_ε2_from_800_to_2500_nm": 32}, "structure": {"cell": {"a": 4.59, "c": 9.545}, "sites": [["La", "1a", 0, 0, 0], ["La", "1b", "1/3", "2/3", 0.502], ["Ni", "1a", 0, 0, 0.2995], ["Pt", "1a", 0, 0, 0.6649], ["Pt", "1b", "1/3", "2/3", 0.1895], ["Pt", "1b", "1/3", "2/3", 0.8296], ["In", "1c", "2/3", "1/3", 0.2564], ["In", "1c", "2/3", "1/3", 0.7493]], "relaxed_in": "r²SCAN", "starting_structure": "a calculated one from the Open Quantum Materials Database"}, "ground_state": {"method": "r²SCAN", "program": "dft", "energy_above_hull_meV_per_atom": 76, "magnetic_order": "none"}, "notes_on_the_results": {"notes": ["The free electrons' plasma energy is 4.43 eV (4.9 across c and 3.2 along c). The plasmon is given for light polarised across c, where the crystal conducts best. That polarisation's ε₁ first rises through zero at 3.07 eV, but with an ε₂ of 8.6 that is too damped to count as a plasmon. The lowest zero that is sharp, or has little loss, is the plasmon at 12.16 eV.", "For light polarised across c, the ε₂ of the transitions between bands is already over 1 at 0.3 eV, the lowest energy that is looked at, so no onset is given. A clear window, in which it stays under 1 just above the plasmon, is looked for only where the plasmon lies under 5 eV.", "At 633 nm, by axis, ε is −3.9 + 10i across c and 1.9 + 15i along c. Depending on the polarisation, it reflects 52% across c and 47% along c, a contrast of 5 points.", "The absorption of a small sphere of it in water has no strong, clear peak between 0.5 and 5 eV, but rises to 57 μm² per μm³ by 5 eV. The sphere's plasmon needs ε₁ near −3.5 and a small ε₂.", "From 1.18 eV to 2.43 eV, ε₁ is negative for one polarisation and positive for another, and that is the widest of several such stretches. But to count as hyperbolic it has to be larger in size than ε₂ in both, and no such range is 0.05 eV wide. Within that stretch it comes nearest at 1.51 eV, where ε is −13 + 14i across c and 2.6 + 18i along c."]}, "run_times": {"this_property": ["r²SCAN single point with independent-particle optics (8 atoms, 450 k-points, 155 bands, k·p interpolation between the k-points): 2.1 min on 4 vCPUs (AMD EPYC)."]}}